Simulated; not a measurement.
{"formula": "La2Zn3Ga4Sn", "space_group": "P-4m2", "property": "relaxed structure and formation energy", "method": {"name": "r²SCAN", "program": "dft", "known_error": "On alloys and other crystals with few anions or none in our tests, it missed measured formation enthalpies by 0.05 eV per atom and volumes by 1.5% on average. Its competing phases and elements may have used any of our builds. Put on one zero, their energies agreed within 0.13 meV per atom in nine of ten, but about one magnetic run in fifty ended in another state."}, "notes": ["A learned potential took the relaxation's first steps, and DFT finished it. No distortion of lower symmetry was looked for, except any that an order of spins or orbitals brings, so the crystal may be unstable against one.", "The values with spin–orbit coupling rest on a further run, with no atom moved. All the others leave it out.", "The hull is built from a list of measured and predicted phases of these elements, in the same method. Most of those were relaxed by a learned potential and then loosely by DFT, which in a few left the potential's cell as it was.", "The states at the Fermi level are averaged over about 0.1 eV.", "A label such as Zn1 counts that element's sites, in the structure's order.", "Our list of phases has no other structure of this formula, so none was compared.", "r²SCAN puts grey tin, the reference for Sn, about 0.1 eV per atom too far below white tin, the metal (against the real difference in Mehl et al., arXiv:2010.07168). So a metal's formation energy can be about 0.1 eV too high for each Sn atom, as our fit to measured intermetallics also finds, with a wide scatter. That changes its energy above the hull only where elemental Sn is a competing phase."], "structure": {"cell": {"a": 4.396, "c": 10.67}, "sites": [["La", "2g", 0, 0.5, 0.2611], ["Zn", "1a", 0, 0, 0], ["Zn", "2g", 0, 0.5, 0.6235], ["Ga", "1c", 0.5, 0.5, 0.5], ["Ga", "1d", 0, 0, 0.5], ["Ga", "2g", 0, 0.5, 0.8515], ["Sn", "1b", 0.5, 0.5, 0]], "relaxed_in": "r²SCAN", "before_relaxation": {"source": "a calculated one from the Alexandria database", "space_group": "P-4m2", "cell": {"a": 4.42, "c": 10.788}, "sites": [["La", "2g", 0, 0.5, 0.2603], ["Zn", "1a", 0, 0, 0], ["Zn", "2g", 0, 0.5, 0.6238], ["Ga", "1c", 0.5, 0.5, 0.5], ["Ga", "1d", 0, 0, 0.5], ["Ga", "2g", 0, 0.5, 0.8508], ["Sn", "1b", 0.5, 0.5, 0]]}}, "values": {"formation_energy_eV_per_atom": -0.522, "energy_above_hull_meV_per_atom": 51, "cohesive_energy_eV_per_atom": 3.21, "band_gap_eV": 0.0, "states_at_fermi_level_per_eV_per_atom": 0.22, "unenhanced_sommerfeld_coefficient_mJ_per_K2_per_mol_of_atoms": 0.53, "density_g_per_cm3": 7.02, "volume_Å3_per_atom": 20.62, "magnetic_order": "none", "formation_energy_with_spin_orbit_eV_per_atom": -0.522, "band_gap_with_spin_orbit_eV": 0.0, "states_at_fermi_level_with_spin_orbit_per_eV_per_atom": 0.22, "dimensions_of_bonding": 3, "is_polar": false, "nearest_neighbours_Å": {"Zn–Ga": 2.43, "Ga–Sn": 2.71, "La–Ga": 3.33}, "neighbours": {"La": "8 Ga (4 at 3.33 and 4 at 3.37 Å), 6 Zn (4 at 3.34 and 2 at 3.55 Å) and 2 Sn at 3.55 Å", "Zn1": "4 Ga at 2.71 Å, 4 Sn at 3.11 Å and 4 La at 3.55 Å [distorted cuboctahedron]", "Zn2": "5 Ga (1 at 2.43 and 4 at 2.56 Å) and 4 La at 3.34 Å", "Ga1 and Ga2": "4 Zn at 2.56 Å, 4 Ga at 3.11 Å and 4 La at 3.37 Å", "Ga3": "3 Zn (1 at 2.43 and 2 at 2.71 Å), 2 Sn at 2.71 Å and 4 La at 3.33 Å", "Sn": "4 Ga at 2.71 Å, 4 Zn at 3.11 Å and 4 La at 3.55 Å [distorted cuboctahedron]"}, "lowest_mixture_of_other_formulas": [{"formula": "LaZn2Ga2", "space_group": "I4/mmm", "share_of_atoms": 0.667, "formation_energy_eV_per_atom": -0.59, "structure_is_from": "Alexandria"}, {"formula": "LaZnGa3", "space_group": "I4mm", "share_of_atoms": 0.167, "formation_energy_eV_per_atom": -0.589, "structure_is_from": "Alexandria"}, {"formula": "LaGaSn", "space_group": "P3m1", "share_of_atoms": 0.1, "formation_energy_eV_per_atom": -0.811, "structure_is_from": "Alexandria"}, {"formula": "Sn", "share_of_atoms": 0.067}], "energy_above_that_mixture_meV_per_atom": 51}, "notes_on_the_results": {"notes": ["The formation energy is relative to double hcp La, hcp Zn, α-Ga and grey Sn.", "No lower state came from starting with parallel spins.", "It has no gap, as the valence and conduction bands overlap, by at least 0.64 eV.", "With spin–orbit coupling it has no gap, as the valence and conduction bands overlap by at least 0.57 eV. Without it there is none, as they overlap by at least 0.64 eV. The two overlaps come from different k-points, so a change in them needn't all be the coupling's."]}, "run_times": {"relaxation_and_ground_state": ["The learned potential PET-MAD, first guess at the structure, which DFT may not use (10 atoms): 15 s on 4 vCPUs (AMD EPYC).", "r²SCAN single point, 5 runs (10 atoms): from 12 s (192 k-points, light settings) to 23 s (192 k-points, spin-polarised, light settings) on 4 vCPUs (AMD EPYC), summing to 97 s.", "r²SCAN relaxation, 2 runs (10 atoms): 10 s (196 k-points, 5 steps) and 14 s (432 k-points, 4 steps) on 16 vCPUs (AMD EPYC).", "r²SCAN single point with band energies, 2 runs (10 atoms, 256 k-points): 14 s (bands at 121 k-points) and 20 s (bands at 357 k-points) on 16 vCPUs (AMD EPYC).", "r²SCAN single point with band energies, 2 runs (10 atoms, 256 k-points): 22 s (bands at 32 k-points) and 26 s (bands at 35 k-points) on 4 vCPUs (AMD EPYC).", "r²SCAN single point with density of states (10 atoms, 147 k-points, 1,176-point k-mesh for the density of states): 15 s on 16 vCPUs (AMD EPYC).", "r²SCAN+SOC single point with density of states (10 atoms, 147 k-points, 1,176-point k-mesh for the density of states): 34 s on 16 vCPUs (AMD EPYC).", "r²SCAN+SOC single point with band energies (10 atoms, 147 k-points, bands at 14 k-points): 17 s on 16 vCPUs (AMD EPYC).", "Together these used 44 vCPU-minutes."]}}